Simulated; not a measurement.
{"formula": "TiCo", "space_group": "Pm-3m", "property": "the elastic constants, and the bulk, shear and Young's moduli", "method": {"name": "small strains, starting from the crystal as relaxed in PBEsol", "program": "our DFT code", "run_in": "PBEsol", "as_run": ["Our DFT code strained the relaxed crystal, in PBEsol."], "in_general": "The cell is strained slightly along each independent direction, its atoms are relaxed, and the elastic constants are read from the stresses, in the ground state's own method and magnetic order. The moduli are Hill's means for a dense polycrystal at 0 K. They say how a perfect crystal gives at first, and nothing of when it yields or breaks. Our DFT code, VASP or ABINIT gives the forces and stresses, and our own scripts fit the constants to them. Outside our DFT code they also relax the atoms, and they correct VASP's stress for its cutoff."}, "notes": ["Our DFT code strained the relaxed crystal, in PBEsol."], "values": {"bulk_modulus_in_GPa": 181, "shear_modulus_in_GPa": 61, "Young's_modulus_in_GPa": 165}, "structure": {"cell": {"a": 2.94}, "sites": [["Ti", "1a", 0, 0, 0], ["Co", "1b", 0.5, 0.5, 0.5]], "relaxed_in": "PBEsol", "starting_structure": "a calculated one from the Materials Project"}, "notes_on_the_results": {"notes": ["Elastic constants in GPa (atoms relaxed under strains of about 2%): C₁₁ = 254, C₁₂ = 145, C₄₄ = 66.5.", "A polycrystal, by Hill's mean: bulk modulus 181 GPa, shear modulus 61.4 GPa, Young's modulus 165 GPa, Poisson's ratio 0.35."]}, "run_times": {"this_calculation": ["Our DFT code, PBEsol relaxation in a fixed cell for the elastic constants, 2 runs (2 atoms, 28×28×28 k-mesh, spin-polarised, 1 step): 35 to 46 s each on 16 vCPUs (Intel Xeon).", "Our DFT code, PBEsol relaxation in a fixed cell for the elastic constants (2 atoms, 28×28×28 k-mesh, spin-polarised, 1 step): 24 s on 4 vCPUs (Intel Xeon).", "Together these used 23 vCPU-minutes."]}}